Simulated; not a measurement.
{"formula": "MgMo2O2(PO4)2", "space_group": "P1", "property": "band gap and magnetic moments under pressure", "method": {"name": "r²SCAN+U (U = 2.7 eV on Mo), from cells of slightly less and more volume with the shape and atoms relaxed, at 0 K", "program": "dft", "known_error": "In our tests of r²SCAN on nine mostly stiff crystals without moments, the gap's dE/d ln V was on average 1.0 eV from the measured one and its dE/dP 7 meV per GPa, though a soft crystal's error per GPa can be many times that, and those tests say nothing of a magnet's slopes."}, "notes": ["The remaining notes are on the crystal's structure and ground state.", "The gap in r²SCAN+U may be too narrow, but a U on Mo or W can also open a gap in a crystal that is really a metal.", "r²SCAN+U can choose the wrong magnetic order, or give one to a crystal that really has none."], "caution": "Some of these results are doubtful; see the notes after them.", "structure": {"cell": {"a": 5.309, "b": 5.491, "c": 7.296, "alpha": 108.14, "beta": 107.54, "gamma": 96.33}, "sites": [["Mg", "1a", 0, 0, 0], ["Mo", "1a", 0.7391, 0.3769, 0.7316], ["Mo", "1a", 0.7425, 0.4091, 0.2429], ["P", "1a", 0.072, 0.0204, 0.4823], ["P", "1a", 0.419, 0.7615, 0.9899], ["O", "1a", 0.0515, 0.725, 0.3742], ["O", "1a", 0.118, 0.6612, 0.8507], ["O", "1a", 0.3581, 0.1517, 0.6306], ["O", "1a", 0.4219, 0.0565, 0.0945], ["O", "1a", 0.4834, 0.6181, 0.1412], ["O", "1a", 0.6244, 0.7365, 0.8784], ["O", "1a", 0.6802, 0.4415, 0.4735], ["O", "1a", 0.8385, 0.3016, 1.0019], ["O", "1a", 0.8817, 0.0517, 0.6061], ["O", "1a", 0.9902, 0.1339, 0.3049]], "relaxed_in": "r²SCAN+U (U = 2.7 eV on Mo)", "starting_structure": "a calculated one from the Materials Project"}, "values": {"gap_slope_with_pressure_meV_per_GPa": -44.4, "gap_slope_with_log_volume_eV": 3.89, "least_direct_gap_slope_with_log_volume_eV": null, "log_moment_slope_with_log_volume": -0.16, "hydrostatic_bulk_modulus_GPa": 87.7}, "ground_state": {"method": "r²SCAN+U", "program": "dft", "energy_above_hull_meV_per_atom": 38, "band_gap_eV": 1.33, "magnetic_order": "antiferromagnetic"}, "notes_on_the_results": {"notes": ["With 2% less and more volume (steps of 0.02 in ln V), and the shape and atoms relaxed, in the same magnetic order, the pressure changes by +1.74 and −1.76 GPa, which is a bulk modulus of 87.7 GPa. Each 1% of volume changes a by 0.34%, b by 0.30% and c by 0.38%, and the angles too.", "The r²SCAN+U gap changes by −75 meV when squeezed and by +80 meV when stretched, so dE/d ln V is 3.89 eV and dE/dP is −44.4 meV per GPa.", "The least direct gap changes by −69 meV when squeezed and by +80 meV when stretched. Those make no single slope. The squeezed side alone gives a dE/d ln V of 3.43 eV and the stretched side 4.02, and neither counts as a result.", "The integral of the spin density's size, which is 0.31 μB per atom, changes by +0.31% when squeezed and by −0.33% when stretched, so d ln m/d ln V is −0.16.", "The remaining notes are on the crystal's structure and ground state.", "Started from a learned potential's guess instead, DFT relaxes the crystal into another form, with space group P1 and 12.37 Å³ per atom, which is 6 meV per atom lower, and which the energy above the hull doesn't count."]}, "run_times": {"this_property": ["r²SCAN+U relaxation in a fixed cell, 11 runs (30 atoms, 120 k-points, spin-polarised): from 2.2 min (5 steps) to 3.6 min (8 steps) on 16 vCPUs, summing to 33 min.", "r²SCAN+U single point with band energies, 3 runs (30 atoms, 120 k-points, spin-polarised): from 66 s (bands at 49 k-points) to 78 s (bands at 77 k-points) on 16 vCPUs (AMD EPYC), summing to 3.5 min.", "Together these used 9.8 vCPU-hours."]}}